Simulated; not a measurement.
{"formula": "Na6OTe2", "space_group": "P-3m1", "property": "refractive index and optical absorption", "method": {"name": "r²SCAN by independent particles, moved to HSE06's gap, without excitons, local fields, phonons or spin–orbit coupling", "program": "dft", "known_error": "In our tests on 54 crystals with direct gaps over 1.2 eV, it missed the refractive index measured below the gap by 3% on average, while Abbe numbers were about a quarter too high, and absorption near the edge was often only half the measured."}, "notes": ["If p, d or f levels of Te form a band edge, spin–orbit coupling mixes them, which can shrink the spread between polarisations.", "The onsets share the error of HSE06's gap. In our tests on 150 semiconductors to which it gave 1 to 4 eV, HSE06 missed the measured gap by 0.3 eV on average, and was up to about 1 eV too narrow in ionic ones.", "The remaining notes are on the crystal's structure and ground state.", "The gap in r²SCAN is typically 20 to 30% too narrow, by our tests.", "With spin–orbit coupling a gap in r²SCAN is usually too narrow, so it needn't be nearer the real one than the gap without."], "caution": "Some of these results are doubtful; see the notes after them.", "values": {"refractive_index_at_long_wavelengths": 2.1, "electronic_permittivity": 4.43, "refractive_index_at_589_nm": 2.28, "refractive_index_at_589_nm_by_polarisation": {"across c": 2.27, "along c": 2.29}, "birefringence_at_long_wavelengths": 0.038, "birefringence_at_589_nm": 0.02, "abbe_number": null, "onset_of_direct_absorption_at_1_per_μm_eV": 2.44, "onset_above_band_gap_eV": 0.19, "onset_of_direct_absorption_at_10_per_μm_eV": 3.38, "direct_absorption_at_589_nm_per_μm": 0, "efficiency_of_an_ideal_solar_cell_0.5_μm_thick_by_direct_absorption_percent": 12.1}, "structure": {"cell": {"a": 6.813, "c": 5.204}, "sites": [["Na", "6i", 0.1665, 0.8335, 0.2185], ["O", "1a", 0, 0, 0], ["Te", "2d", "1/3", "2/3", 0.7217]], "relaxed_in": "r²SCAN", "starting_structure": "a calculated one from the Alexandria database"}, "ground_state": {"method": "r²SCAN", "program": "dft", "energy_above_hull_meV_per_atom": 22, "magnetic_order": "none"}, "notes_on_the_results": {"notes": ["Every transition is moved up by 0.35 eV, which makes the least direct gap 2.41 eV, as in HSE06. The band gap in HSE06 is 2.25 eV, and without phonons nothing is absorbed between the two.", "The transition across r²SCAN's least direct gap, at Γ, is allowed: its Kane energy 2|p|²/m is 4.27 eV, as a mean over polarisations (6.4 across c and 0.00 along c). That is summed over the 2 transitions within about 0.03 eV of the lowest.", "Some polarisation reaches 1 per μm at 2.43 eV, and at 2.64 eV all of them do, a spread of 0.21 eV. By axis, it is first reached at 2.43 eV across c and 2.64 eV along c.", "Up to 9 eV, the mean ε₂, smoothed by 0.1 eV, has peaks of 8.4 at 5.3 eV and 8.2 at 6.0 eV.", "The mean index rises by 0.2020 from 656 to 486 nm, for an Abbe number of 6.3, which doesn't count, since the crystal absorbs at or near those wavelengths.", "Sunlight (AM1.5G) offers 9.8 mA/cm² above the band gap of 2.25 eV, of which a film 500 nm thick on a mirror, with no reflection at its front, absorbs 6.8 by direct transitions. With only the radiative loss of a perfect absorber with that gap, a film's efficiency would be 12.1%.", "Spin–orbit coupling, which is left out, narrows the least direct gap by 0.19 eV, and may move the onsets by as much."]}, "run_times": {"this_property": ["HSE06 single point with band energies (9 atoms, 60 k-points, bands at 3 k-points): 29 s on 16 vCPUs (Intel Xeon).", "r²SCAN single point with independent-particle optics (9 atoms, 96 k-points, 86 bands, k·p interpolation between the k-points): 47 s on 4 vCPUs (Intel Xeon).", "r²SCAN single point with independent-particle optics (9 atoms, 96 k-points, 1 k-point for the optics, 16 empty bands): 17 s on 4 vCPUs (Intel Xeon).", "Together these used 12 vCPU-minutes."]}}